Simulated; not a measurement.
{"formula": "SbSe2", "space_group": "C2/m", "property": "Seebeck coefficient against doping and temperature", "of": {"carriers": "holes"}, "method": {"name": "Boltzmann equation at a constant relaxation time, on r²SCAN's bands with spin–orbit coupling and without rVV10", "program": "The DFT code and BoltzTraP2 26.3.1", "known_error": "In our tests on 18 doped crystals with gaps under 1 eV in r²SCAN, it missed 76 measured coefficients by 24 μV/K in the median, and nine in ten by under 100."}, "notes": ["BoltzTraP2 interpolated the bands from 608 k-points that symmetry leaves distinct, and misses further points near the edges by about 1 meV.", "Each mass is that of one parabolic band with as many holes and the same conductivity or Seebeck coefficient. Those are of the holes alone, and count the undoped crystal's own among them.", "The values without an axis are for grains of all orientations side by side. In so low a symmetry the axes are the conductivity's principal ones, which are found anew at each doping and temperature.", "While one sign of carrier conducts, the coefficient depends on how the relaxation time changes with energy, and not on its length. The second set of values has scattering in proportion to the density of states, which in doped crystals missed measurements by more, nearly always falling short, and sometimes had the wrong sign.", "The highest power factor is sought among the dopings of 10¹⁷ to 10²¹ per cm³ that give the coefficient the carriers' own sign, and leave the Fermi level within 0.5 eV of the gap.", "Doping only moves the Fermi level in the static crystal's bands, which is crude at 10²¹ per cm³. Phonon drag and polarons are left out, and whether the crystal can be so doped or so heated isn't calculated.", "The remaining notes are on the crystal's structure and ground state.", "Without spin–orbit coupling, a narrow gap in r²SCAN+rVV10 of a compound of Sb, Te, Hg or Tl can be too wide as well as too narrow."], "caution": "Some of these results are doubtful; see the notes after them.", "structure": {"cell": {"a": 11.287, "b": 4.031, "c": 7.951, "beta": 109.73}, "sites": [["Sb", "4i", 0.1056, 0, 0.3264], ["Se", "4i", 0.3463, 0, 0.3961], ["Se", "4i", 0.389, 0, 0.927]], "relaxed_in": "r²SCAN+rVV10", "starting_structure": "a calculated one from the Alexandria database"}, "values": {"net_doping_per_cm3": [1e+18, 1e+19, 1e+20, 1e+21], "seebeck_coefficient_microvolt_per_K": {"300 K": [625, 427, 237, 73], "600 K": [702, 506, 309, 120], "900 K": [238, 529, 347, 154]}, "seebeck_coefficient_with_scattering_by_density_of_states_microvolt_per_K": {"300 K": [547, 351, 173, 64], "600 K": [646, 465, 272, 105], "900 K": [-315, 417, 318, 132]}, "seebeck_coefficient_by_axis_microvolt_per_K": {"best conducting": {"300 K": [622, 424, 234, 70], "600 K": [699, 502, 305, 116], "900 K": [463, 534, 343, 149]}, "second": {"300 K": [631, 433, 243, 76], "600 K": [708, 512, 315, 124], "900 K": [89, 538, 352, 158]}, "third": {"300 K": [621, 423, 233, 75], "600 K": [696, 508, 312, 130], "900 K": [-8, 462, 356, 167]}}, "conductivity_over_relaxation_time_1e18_per_ohm_m_s": {"300 K": [0.055, 0.55, 5.3, 41], "600 K": [0.044, 0.44, 4.3, 37], "900 K": [0.086, 0.39, 3.8, 34]}, "conductivity_over_relaxation_time_by_axis_1e18_per_ohm_m_s": {"best conducting": {"300 K": [0.097, 0.96, 9.2, 70], "600 K": [0.076, 0.75, 7.4, 62], "900 K": [0.12, 0.65, 6.3, 55]}, "second": {"300 K": [0.055, 0.55, 5.3, 45], "600 K": [0.046, 0.46, 4.6, 41], "900 K": [0.093, 0.42, 4.1, 37]}, "third": {"300 K": [0.014, 0.14, 1.3, 9.7], "600 K": [0.011, 0.11, 1.1, 9.3], "900 K": [0.05, 0.1, 0.96, 8.8]}}, "undoped_seebeck_coefficient_microvolt_per_K": {"600 K": -122, "900 K": -89}, "undoped_seebeck_coefficient_with_scattering_by_density_of_states_microvolt_per_K": {"600 K": -661, "900 K": -428}, "undoped_seebeck_coefficient_by_axis_microvolt_per_K": {"best conducting": {"600 K": -506, "900 K": -398}, "second": {"600 K": 246, "900 K": 214}, "third": {"600 K": 52, "900 K": 59}}, "undoped_conductivity_over_relaxation_time_1e18_per_ohm_m_s": {"600 K": 0.0028, "900 K": 0.083}, "undoped_conductivity_over_relaxation_time_by_axis_1e18_per_ohm_m_s": {"best conducting": {"600 K": 0.0037, "900 K": 0.11}, "second": {"600 K": 0.0032, "900 K": 0.09}, "third": {"600 K": 0.0015, "900 K": 0.049}}, "undoped_carriers_of_each_sign_per_cm3": {"600 K": 2.5e+16, "900 K": 8.5e+17}, "fermi_level_below_the_valence_band_top_eV": {"300 K": [-0.12, -0.06, 0.0, 0.11], "600 K": [-0.3, -0.19, -0.06, 0.1], "900 K": [-0.47, -0.33, -0.14, 0.07]}, "conductivity_mass_in_electron_masses": {"300 K": [0.51, 0.51, 0.54, 0.68], "600 K": [0.64, 0.64, 0.65, 0.75], "900 K": [0.74, 0.74, 0.75, 0.83]}, "seebeck_mass_in_electron_masses": {"300 K": [2.8, 2.8, 2.8, 2.5], "600 K": [2.6, 2.6, 2.5, 2.3], "900 K": [2.3, 2.3, 2.3, 2.1]}, "highest_power_factor_over_relaxation_time_1e10_W_per_m_K2_s": {"300 K": 35, "600 K": 62, "900 K": 82}, "doping_at_that_power_factor_per_cm3": {"300 K": 3e+20, "600 K": 5e+20, "900 K": 7e+20}, "seebeck_coefficient_at_that_power_factor_microvolt_per_K": {"300 K": 158, "600 K": 175, "900 K": 179}, "gap_of_these_bands_eV": 0.87}, "ground_state": {"method": "r²SCAN+rVV10", "program": "dft", "energy_above_hull_meV_per_atom": 10, "magnetic_order": "none"}, "notes_on_the_results": {"notes": ["The undoped crystal's own electrons and holes change the coefficient by 10 μV/K or more up to 10¹⁹ per cm³ at 900 K, and the second set's often at heavier doping and lower temperature too. Those values hang on the gap, and on giving electrons and holes the same relaxation time. r²SCAN usually makes a gap too narrow. HSE06 gives these bands a gap of 1.14 eV.", "The bands have a gap of 0.87 eV, against a gap of 0.94 eV without spin–orbit coupling.", "Within 0.3 eV of their top, the valence bands have maxima at a point near k = (0.97, 0.14, −0.18) (4 valleys), at a point near k = (0, 0.2, 0.5) (2 valleys, 0.03 eV lower), at a point near k = (0, 0.15, 0.5) (2 valleys, 0.27 eV lower) and at a point near k = (0.99, 0.23, 0) (2 valleys, 0.29 eV lower). Here k is in the reciprocal axes of the conventional cell. Valleys with a barrier of under 15 meV between them count as one.", "The undoped values hang on the gap, and the coefficient above all on the assumption that electrons and holes have the same relaxation time. At 600 K they hold only for a perfect crystal, since a real one's defects can outnumber so few carriers. At 300 K the gap is too wide for the sums to give them.", "The remaining notes are on the crystal's structure and ground state.", "The crystal lies 10 meV per atom above another structure of this formula, one built by analogy with a form of BiSe₂, in space group C2/m too but with its atoms arranged differently."]}, "run_times": {"this_property": ["r²SCAN single point, 2 runs (6 atoms): 6 s (60 k-points) and 11 s (240 k-points) on 4 vCPUs (AMD EPYC).", "r²SCAN single point with band energies, 5 runs (6 atoms, 60 k-points): from 6 s (bands at 11 k-points) to 11 s (bands at 114 k-points) on 4 vCPUs (AMD EPYC), summing to 42 s.", "r²SCAN+SOC single point with band energies, 4 runs (6 atoms, 60 k-points): from 8 s (bands at 14 k-points) to 36 s (bands at 294 k-points) on 16 vCPUs (AMD EPYC), summing to 84 s.", "BoltzTraP2, band interpolation and Boltzmann transport (6 atoms, 7 bands, 608 irreducible k-points): 23 s on 4 vCPUs (Intel Xeon).", "BoltzTraP2, band interpolation and search for valleys (6 atoms, 7 bands, 608 irreducible k-points): 19 s on 4 vCPUs (Intel Xeon).", "Together these used 29 vCPU-minutes."]}}